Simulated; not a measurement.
{"formula": "K2Au2P2Se6", "space_group": "C2/m", "property": "dielectric response", "method": {"name": "r²SCAN perturbation theory for the field, and r²SCAN+rVV10 finite displacements for the vibrations, at 0 K", "program": "dft", "known_error": "In our tests against measurements, in r²SCAN, electronic permittivities over 5, in transition metals' compounds, were typically 16% too high (12 crystals)."}, "notes": ["In our tests on crystals that have gaps under 1.5 eV and no Pb or Bi, the electronic permittivity was up to 40% off.", "The indices and the reflectance, at normal incidence, hold well below the gap and above the vibrations, and the polarisability is by Clausius and Mossotti's relation. A single permittivity is a mean over directions, and the single index and the reflectance follow from the mean electronic permittivity. The principal indices are listed lowest first, and the birefringence is their spread.", "Tensors have x along a and y in the plane of a and b, and a Born tensor is that of the atom at its site's listed position, with a row for each direction of the field. An element's sites are numbered in the structure's order.", "The listed frequencies are harmonic, at Γ and transverse, with each degenerate set given once. Stability away from Γ wasn't calculated.", "The values leave out spin–orbit coupling.", "The remaining notes are on the crystal's structure and ground state.", "The gap in r²SCAN+rVV10 is typically 20 to 30% too narrow, by our tests."], "caution": "Some of these results are doubtful; see the notes after them.", "values": {"static_permittivity": null, "electronic_permittivity": 6.19, "ionic_permittivity": null, "refractive_index": 2.49, "principal_refractive_indices": [2.421, 2.484, 2.558], "birefringence": 0.136, "reflectance_below_the_gap": 0.182, "electronic_polarisability_Å3_per_formula_unit": 48.3, "static_permittivity_tensor": null, "electronic_permittivity_tensor": [[6.11, 0, -0.33], [0, 6.17, 0], [-0.33, 0, 6.29]], "born_charges_e": [{"site": "K", "mean": 1.31, "tensor": [[1.28, 0, 0.13], [0, 1.33, 0], [0, 0, 1.31]]}, {"site": "Au", "mean": 0.25, "tensor": [[-0.13, 0, -0.24], [0, 0, 0], [0.02, 0, 0.88]]}, {"site": "P", "mean": 1.91, "tensor": [[2.42, 0, 0.84], [0, 1.87, 0], [-0.43, 0, 1.45]]}, {"site": "Se1", "mean": -1.44, "tensor": [[-2.28, 0, -0.86], [0, -0.61, 0], [-0.29, 0, -1.43]]}, {"site": "Se2", "mean": -1.02, "tensor": [[-0.65, 0.38, 0.07], [0.59, -1.3, 0.04], [0.35, -0.14, -1.1]]}], "infrared_active_frequencies_cm-1": [10, 63, 65, 69, 86, 91, 105, 124, 124, 194, 202, 237, 284, 415, 472], "permittivity_that_each_adds": null, "other_optical_frequencies_cm-1": [16, 41, 42, 53, 60, 69, 78, 90, 98, 113, 137, 149, 213, 231, 236, 427, 452, 500], "highest_polar_longitudinal_frequency_cm-1": 487}, "structure": {"cell": {"a": 12.111, "b": 7.197, "c": 8.119, "beta": 115.47}, "sites": [["K", "4i", 0.2, 0, 0.7439], ["Au", "4g", 0, 0.2392, 0], ["P", "4i", 0.4767, 0, 0.3498], ["Se", "4i", 0.2822, 0, 0.1941], ["Se", "8j", 0.0759, 0.2463, 0.3283]], "relaxed_in": "r²SCAN+rVV10", "starting_structure": "a calculated one from the Materials Project"}, "ground_state": {"method": "r²SCAN+rVV10", "program": "dft", "energy_above_hull_meV_per_atom": 0, "magnetic_order": "none"}, "notes_on_the_results": {"notes": ["The least direct gap is only 1.36 eV in r²SCAN+rVV10, whose gaps are usually too narrow, so the electronic permittivity and the figures that grow with it may be too large. In our tests r²SCAN's ε∞ was 7% above measurement in GaAs, but 29% in Cu₂O, whose band edge has d states.", "The static permittivity is too unsure to count as a result. A polar vibration, at 10 cm⁻¹, is too near zero to tell whether the crystal would distort, since for such a vibration a real frequency under 20 cm⁻¹ can't be told from an imaginary one. As calculated, the static permittivity would be 15.4 along b, and from 8.13 to 8.58 in the plane of a and c, with a mean of 10.7. The polar vibrations' mean frequency, weighted by what each adds and taken over inverse squares, is only roughly 14 cm⁻¹.", "The lowest optical vibration's kinetic energy is 98% Se, and the highest one's 87% P and 12% Se.", "The structure's symmetry forbids piezoelectricity."]}, "run_times": {"this_property": ["r²SCAN+rVV10 finite-difference Γ-point phonons with their ground state, 2 runs (12 atoms): 3.0 min (72 k-points) and 8.9 min (288 k-points) on 16 vCPUs (Intel Xeon).", "r²SCAN DFPT permittivity and Born charges with their ground state (12 atoms, 72 k-points, further k-points of its own for the field's response): 67 s on 16 vCPUs (AMD EPYC).", "Together these used 3.5 vCPU-hours."]}}